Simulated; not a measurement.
{"formula": "Ba2Au2Al6Si3", "space_group": "I4mm", "property": "orbital make-up of the electronic states", "method": {"name": "r²SCAN, with Löwdin's projections of the states", "program": "our DFT code", "known_error": "In our tests on 61 crystals, our DFT code and VASP agreed within 0.05 eV on a centre and 1 point on a share nine times in ten, but another choice of orbitals often changes a share by 10 to 60% of itself, and typically moves a centre by 0.1 eV, or by 0.3 for an early metal's d and 0.7 for a metal's p."}, "notes": ["Our DFT code projects the states on free atoms' orbitals, made orthogonal by Löwdin's method, and our own script averages over energy, so counts and shares are approximate.", "A shell's centre is the mean energy of the middle 80% of its filled states, over all its element's atoms, and its marks are the means around their 10% and 90% points. Its count includes its share of the bonds, so a formally empty shell has one too.", "Energies are from the Fermi level, and states are counted down to −12 eV, or −17 for Ba 5p, Al 3p and Si 3p. A shell may have gaps between its marks, so its centre is a mean and needn't be a level. Weight in a distant band can pull a mark far out, and the centre too.", "Densities of states are of both spins, and are converged to about 5%, except beside narrow peaks and in dips. Those at the Fermi level are averaged over about 0.1 eV, so beside a steep edge they take in its tail.", "The rest of the states lies in shells that aren't named, such as most elements' outer s, or in no orbital, as between the atoms. Most metals' empty p shells aren't projected on, so their neighbours' counts and shares take in part of that weight.", "The empty d shell of Ba is projected on for the shares, and not for the counts.", "The d shell of Ba is wide enough to take in part of the neighbours' states, so its weight at the Fermi level can be too high.", "These states are calculated without spin–orbit coupling, which would split Au 5d and Ba 5p."], "structure": {"cell": {"a": 4.419, "c": 27.629}, "sites": [["Ba", "2a", 0, 0, 0], ["Ba", "2a", 0, 0, 0.2986], ["Au", "2a", 0, 0, 0.1455], ["Au", "2a", 0, 0, 0.7498], ["Al", "4b", 0, 0.5, 0.0968], ["Al", "4b", 0, 0.5, 0.1994], ["Al", "4b", 0, 0.5, 0.3992], ["Si", "2a", 0, 0, 0.4482], ["Si", "2a", 0, 0, 0.5444], ["Si", "2a", 0, 0, 0.8495]], "relaxed_in": "r²SCAN", "starting_structure": "a calculated one, made by putting other elements into a structure from the Materials Project or the Crystallography Open Database and relaxing it with the learned potential PET-OMat"}, "values": {"filled_shells": {"Ba 5p": {"electrons_per_atom": 5.9, "centre_eV": -13.68, "lower_mark_eV": -14.0, "upper_mark_eV": -11.8}, "Au 5d": {"electrons_per_atom": 9.5, "centre_eV": -5.91, "lower_mark_eV": -7.1, "upper_mark_eV": -4.5}, "Al 3p": {"electrons_per_atom": 2.2, "centre_eV": -4.14, "lower_mark_eV": -9.3, "upper_mark_eV": -0.8}, "Si 3p": {"electrons_per_atom": 3.3, "centre_eV": -3.46, "lower_mark_eV": -7.0, "upper_mark_eV": -1.2}}, "states_at_the_fermi_level_per_eV_per_atom": 0.33, "mean_states_per_eV_per_atom_in_ranges_from_the_fermi_level": {"−1.5 to 0 eV": 0.31, "−0.3 to 0 eV": 0.29, "0 to 0.3 eV": 0.33, "0 to 1.5 eV": 0.35}, "shares_at_the_fermi_level_percent": {"Al 3p": 32, "Ba 5d": 19, "Si 3p": 16, "Au 5d": 3, "the rest": 30}, "states_at_the_fermi_level_per_eV_per_atom_of_its_element": {"Ba 5d": 0.4, "Au 5d": 0.062, "Al 3p": 0.23, "Si 3p": 0.23}}, "ground_state": {"method": "r²SCAN", "program": "our DFT code", "energy_above_hull_meV_per_atom": 33, "magnetic_order": "none"}, "notes_on_the_results": {"notes": ["Within 1.5 eV of the Fermi level the density of states, per eV and atom and averaged over about 0.1 eV, is highest (0.51) at +1.10 eV. Within 1.5 eV of the Fermi level it is lowest (0.21) at +0.45 eV."]}, "run_times": {"this_property": ["Our DFT code, r²SCAN single point with density of states, 2 runs (13 atoms, 8×8×8 k-mesh, 15×15×15 k-mesh for the density of states): 58 to 59 s each on 16 vCPUs (AMD EPYC).", "Of these, the runs added for the analysis of the shells (methods run: r²SCAN) used 15 vCPU-minutes.", "Of these, the runs added for the analysis of the Fermi level (methods run: r²SCAN) used 16 vCPU-minutes.", "A calculation may also rest on runs that weren't added for it."]}}